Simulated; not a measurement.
{"formula": "MgZr2TiC", "space_group": "P4/mmm", "property": "optical response and colour of a metal", "method": {"name": "r²SCAN", "program": "dft", "known_error": "In our tests on 21 metals, its reflectance near 633 nm missed the measured one by 4 percentage points in the median, but by 19 to 28 in copper, TiN and AuAl₂, and in an earlier test by 38 in VN."}, "notes": ["The spectrum is that of independent particles, without local fields or spin–orbit coupling. The free electrons' damping isn't calculated, but taken as 0.1 eV. The transitions between bands are smeared by 0.1 eV, and their lifetimes, which would smooth peaks and dips, are left out.", "A reflectance is a flat surface's at normal incidence, and the colour is that of its mirror reflection in daylight. They and ε are means over polarisations. The film is free-standing and has that mean ε, and the sunlight is AM1.5G. The sphere is far smaller than the wavelength, and a value for a range is a mean over photon energy. The dip is the lowest clear local minimum from 390 to 750 nm, and its place is only rough.", "These are the figures of the magnetic order that is given, and can change much with that order. The plasma energy and colour can be far off if the moments are false.", "The lowest plasmon is taken as the first energy at which ε₁ rises through zero with an ε₂ under 2, or under 5 if that zero is sharp. The strongest peak of energy loss can lie far higher. Over 8 eV ε₁ often grazes zero, so the plasmon can be many eV wide, and another zero could have counted. Its energy hasn't been tested against measurement."], "caution": "The crystal's structure or ground state is in some doubt; see the notes after the results.", "structure": {"cell": {"a": 4.593, "c": 4.27}, "sites": [["Mg", "1a", 0, 0, 0], ["Zr", "2e", 0, 0.5, 0.5], ["Ti", "1c", 0.5, 0.5, 0], ["C", "1d", 0.5, 0.5, 0.5]], "relaxed_in": "r²SCAN", "starting_structure": "a calculated one from the Alexandria database"}, "values": {"unscreened_plasma_energy_of_free_electrons_eV": 1.73, "least_unscreened_plasma_energy_over_polarisations_eV": 1.43, "polarisation_of_plasmon_and_onset": "across c", "lowest_plasmon_eV": 15.92, "interband_onset_eV": null, "reflectance_percent": {"450 nm": 45, "550 nm": 50, "633 nm": 48, "650 nm": 48}, "permittivity_at_633_nm": {"ε1": 5.4, "ε2": 18}, "dip_in_reflectance": {"wavelength_nm": 460, "reflectance_percent": 45}, "interband_ε2": {"0.5 eV": 50, "0.75 eV": 20, "1 eV": 24, "1.25 eV": 22, "1.5 eV": 22, "2 eV": 18, "3 eV": 16, "5 eV": 8.8}, "colour_CIELAB": {"L*": 76, "a*": -2, "b*": 3, "C*": 4}, "sunlight_absorbed_by_an_opaque_piece_percent": 49, "daylight_through_a_10_nm_film_percent": 25, "width_of_hyperbolic_range_eV": 0.0, "absorption_of_a_small_sphere_in_water_um2_per_um3": {"400 to 700 nm": 14, "700 to 1350 nm": 5.2}, "mean_interband_ε2_from_800_to_2500_nm": 24}, "ground_state": {"method": "r²SCAN", "program": "dft", "energy_above_hull_meV_per_atom": 68, "magnetic_order": "antiferromagnetic"}, "notes_on_the_results": {"notes": ["The free electrons' plasma energy is 1.73 eV (1.9 across c and 1.4 along c). The plasmon is given for light polarised across c, where the crystal conducts best. That polarisation's ε₁ first rises through zero at 0.10 eV, but with an ε₂ of 275 that is too damped to count as a plasmon. The lowest zero that is sharp, or has little loss, is the plasmon at 15.92 eV.", "Up to 8 eV, the mean ε₂ of the transitions between bands has a local peak of 9.4 at 5.2 eV. For light polarised across c, the ε₂ of the transitions between bands is already over 1 at 0.3 eV, the lowest energy that is looked at, so no onset is given. A clear window, in which it stays under 1 just above the plasmon, is looked for only where the plasmon lies under 5 eV.", "Between 0.5 and 5 eV, a small sphere of it in water absorbs with its most prominent peak at 4.16 eV, where its cross-section for each volume is 58 μm² per μm³ and ε is −0.56 + 5.3i for the polarisation that absorbs most. The sphere's plasmon needs ε₁ near −3.5 and a small ε₂.", "From 4.77 eV to 5.25 eV, ε₁ is negative for one polarisation and positive for another, and that is the widest of several such stretches. But to count as hyperbolic it has to be larger in size than ε₂ in both, and no such range is 0.05 eV wide. Within that stretch it comes nearest at 4.92 eV, where ε is 2.4 + 8.2i across c and −1.6 + 9.6i along c.", "The remaining notes are on the crystal's structure and ground state.", "Only some starts reach its moments, and DFT often gives such a metal moments that the real one lacks, so this one's may not be real."]}, "run_times": {"this_property": ["r²SCAN single point with independent-particle optics (10 atoms, 8×8×8 k-mesh, 135 bands, k·p interpolation between the k-points, spin-polarised): 52 s on 16 vCPUs (AMD EPYC)."]}}